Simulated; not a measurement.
{"formula": "Sc4RuAl", "space_group": "F-43m", "property": "relaxed structure and formation energy", "method": {"name": "r²SCAN", "program": "dft", "known_error": "On alloys and other crystals with few anions or none in our tests, it missed measured formation enthalpies by 0.05 eV per atom and volumes by 1.5% on average. Its competing phases and elements may have used any of our builds. Put on one zero, their energies agreed within 0.13 meV per atom in nine of ten, but about one magnetic run in fifty ended in another state."}, "notes": ["A learned potential took the relaxation's first steps, and DFT finished it. No distortion of lower symmetry was looked for, except any that an order of spins or orbitals brings, so the crystal may be unstable against one.", "The hull is built from a list of measured and predicted phases of these elements, in the same method. Most of those were relaxed by a learned potential and then loosely by DFT, which in a few left the potential's cell as it was.", "In our tests the cohesive energies of 22 transition metals missed by 0.4 eV per atom on average, and a compound carries its elements' errors in proportion.", "The states at the Fermi level are averaged over about 0.1 eV.", "A label such as Sc1 counts that element's sites, in the structure's order.", "The formation energy is relative to hcp Sc (ferromagnetic in r²SCAN, unlike the real metal; the moments lower that metal by about 40 meV per Sc atom), hcp Ru and fcc Al.", "Our list of phases has no other structure of this formula, so none was compared."], "structure": {"cell": {"a": 12.566}, "sites": [["Sc", "16e", 0.1041, 0.1041, 0.1041], ["Sc", "24f", 0.3096, 0, 0], ["Sc", "24g", 0.5564, 0.25, 0.25], ["Ru", "16e", 0.8927, 0.8927, 0.8927], ["Al", "16e", 0.3301, 0.3301, 0.3301]], "relaxed_in": "r²SCAN", "before_relaxation": {"source": "a calculated one from the Alexandria database", "space_group": "F-43m", "cell": {"a": 12.569}, "sites": [["Sc", "16e", 0.1065, 0.1065, 0.1065], ["Sc", "24f", 0.3106, 0, 0], ["Sc", "24g", 0.5573, 0.25, 0.25], ["Ru", "16e", 0.895, 0.895, 0.895], ["Al", "16e", 0.3305, 0.3305, 0.3305]]}}, "values": {"formation_energy_eV_per_atom": -0.413, "energy_above_hull_meV_per_atom": 28, "cohesive_energy_eV_per_atom": 4.75, "band_gap_eV": 0.0, "states_at_fermi_level_per_eV_per_atom": 0.89, "unenhanced_sommerfeld_coefficient_mJ_per_K2_per_mol_of_atoms": 2.1, "density_g_per_cm3": 4.12, "volume_Å3_per_atom": 20.67, "magnetic_order": "none", "dimensions_of_bonding": 3, "is_polar": false, "nearest_neighbours_Å": {"Sc–Ru": 2.61, "Al–Al": 2.85, "Sc–Al": 3.03}, "neighbours": {"Sc1": "3 Ru at 2.66 Å, 3 Al at 3.07 Å and 6 Sc (3 at 3.18 and 3 at 3.28 Å)", "Sc2": "2 Al at 3.03 Å, 10 Sc (2 at 3.18, 4 at 3.31 and 4 at 3.38 Å) and 2 Ru at 3.18 Å", "Sc3": "2 Ru at 2.61 Å (152° apart), 2 Al at 3.18 Å and 10 Sc (2 at 3.28, 4 at 3.31 and 4 at 3.44 Å)", "Ru": "9 Sc (3 at 2.61, 3 at 2.66 and 3 at 3.18 Å)", "Al": "3 Al at 2.85 Å and 9 Sc (3 at 3.03, 3 at 3.07 and 3 at 3.18 Å) [icosahedron]"}, "shortest_distances_of_other_pairs_Å": {"Ru–Ru": 3.81}, "lowest_mixture_of_other_formulas": [{"formula": "Sc2Al", "space_group": "P6_3/mmc", "share_of_atoms": 0.5, "formation_energy_eV_per_atom": -0.376, "structure_is_from": "the Materials Project"}, {"formula": "Sc2Ru", "space_group": "I4/mmm", "share_of_atoms": 0.5, "formation_energy_eV_per_atom": -0.506, "structure_is_from": "OQMD"}], "energy_above_that_mixture_meV_per_atom": 28}, "notes_on_the_results": {"notes": ["The relaxed crystal is itself among the listed phases, one from Alexandria.", "No lower state came from starting with parallel or opposed spins."]}, "run_times": {"relaxation_and_ground_state": ["The learned potential PET-MAD, first guess at the structure, which DFT may not use (24 atoms): 10 s on 4 vCPUs (Intel Xeon).", "r²SCAN single point, 14 runs (24 atoms): from 18 s (4×4×4 k-mesh, light settings) to 91 s (3×3×3 k-mesh, spin-polarised) on 4 vCPUs (Intel Xeon), summing to 12 min.", "r²SCAN single point, 8 runs: from 18 s (24 atoms, 6×6×6 k-mesh) to 63 s (24 atoms, 4×4×4 k-mesh, spin-polarised, light settings) on 16 vCPUs, summing to 4.8 min.", "r²SCAN relaxation (24 atoms, 5×5×5 k-mesh, 6 steps): 15 s on 16 vCPUs (AMD EPYC).", "r²SCAN single point with band energies (24 atoms, 5×5×5 k-mesh, bands at 32 k-points): 34 s on 16 vCPUs (Intel Xeon).", "Together these used 2.3 vCPU-hours."]}}